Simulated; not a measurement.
{"material": "amorphous In₁₆As₇Se₅₅Te₂₂", "nominal_atomic_percent": {"As": 7.0, "In": 16.0, "Se": 55.0, "Te": 22.0}, "how_its_cells_were_made": "A learned potential (a NEP) cooled 6 melts of about 101 atoms (starting temperature 1200 K) at 0.7 K/ps, under 0.3 GPa, and another, PET-MAD, annealed them. VASP, in r²SCAN+rVV10 without spin, then relaxed each glass's atoms and volume at 0 K. The melts were cooled under a load, which was chosen to bring six trial glasses near their measured densities. So fast a quench leaves more disorder than a real glass has, and the composition may really crystallise or unmix.", "remarks": ["Some of these results are doubtful; see the notes after them."], "cell": "Number 4 of 5. One cell's values scatter about the glass's.", "atoms_in_the_cell": {"As": 7, "In": 15, "Se": 53, "Te": 21}, "structure": {"method": "A learned potential's quench, last relaxed in r²SCAN+rVV10 by our DFT code.", "cubic_cell_side_angstrom": 14.221, "positions_angstrom": {"As": [[14.19, 11.97, 11.23], [5.03, 5.68, 3.18], [13.05, 4.97, 13.28], [5.39, 5.93, 8.69], [7.87, 3.72, 11.83], [6.17, 3.62, 4.03], [4.33, 9.24, 13.85]], "In": [[6.91, 0.25, 2.37], [2.88, 12.0, 6.69], [2.01, 1.35, 6.25], [4.43, 0.33, 8.96], [14.13, 2.28, 3.42], [10.79, 6.09, 7.53], [13.13, 8.91, 0.2], [13.25, 12.06, 7.67], [1.45, 5.21, 6.46], [3.84, 8.05, 5.49], [10.03, 3.62, 4.95], [0.86, 8.84, 6.87], [5.42, 0.14, 5.71], [7.33, 11.23, 0.54], [12.88, 2.61, 7.28]], "Se": [[0.41, 11.08, 5.68], [8.95, 11.85, 12.8], [0.61, 4.32, 0.67], [1.65, 11.45, 1.79], [5.04, 2.1, 2.6], [7.79, 0.12, 4.79], [11.28, 8.6, 6.8], [10.52, 9.08, 0.72], [7.07, 1.02, 9.85], [0.7, 0.64, 1.52], [6.91, 5.94, 12.02], [7.7, 8.33, 8.66], [8.4, 10.92, 2.95], [1.86, 13.72, 8.39], [12.82, 7.21, 3.01], [12.89, 0.04, 9.08], [3.15, 13.62, 4.61], [4.52, 9.63, 3.54], [13.55, 0.77, 5.51], [4.5, 2.17, 7.09], [5.47, 12.99, 0.81], [1.88, 11.28, 12.63], [1.98, 3.47, 4.38], [10.47, 5.93, 10.11], [2.81, 5.62, 11.57], [6.79, 7.26, 3.54], [13.8, 4.19, 11.05], [8.42, 5.6, 6.36], [8.49, 9.52, 10.47], [8.26, 3.66, 2.78], [9.52, 1.83, 6.76], [12.31, 4.84, 5.76], [0.56, 9.4, 2.12], [6.58, 2.52, 13.52], [0.23, 6.82, 8.36], [4.8, 5.35, 0.8], [12.53, 10.96, 12.75], [1.43, 7.29, 4.75], [11.62, 2.8, 2.76], [11.92, 5.45, 1.77], [9.73, 4.29, 13.34], [11.15, 12.28, 6.09], [3.37, 9.55, 7.6], [4.57, 8.86, 11.4], [13.77, 10.31, 9.57], [6.57, 8.74, 0.21], [4.26, 5.65, 6.53], [10.64, 2.99, 8.54], [13.57, 7.19, 12.52], [9.35, 0.5, 1.18], [3.85, 0.35, 11.55], [1.07, 3.17, 8.13], [5.48, 12.52, 7.67]], "Te": [[6.35, 11.13, 4.47], [12.63, 0.66, 13.42], [2.44, 3.02, 13.65], [3.05, 7.2, 0.66], [3.96, 11.41, 11.18], [10.91, 12.57, 0.18], [7.34, 4.22, 8.26], [2.4, 7.59, 10.09], [10.92, 0.27, 3.23], [10.65, 13.51, 10.05], [0.6, 2.01, 11.78], [4.42, 4.05, 10.2], [10.59, 1.49, 11.79], [10.73, 8.18, 11.16], [8.84, 9.34, 6.54], [9.09, 6.24, 2.82], [6.37, 0.31, 12.14], [9.26, 12.01, 7.68], [13.69, 12.78, 2.29], [8.76, 6.67, 13.68], [10.8, 8.89, 3.25]]}}, "density": {"method": "The volume that VASP's r²SCAN+rVV10 gave after the learned potential's quench.", "known_error": "It was about 4% under the measured density in 32 chalcogenide glasses and films.", "g_per_cm3": 5.26}, "thermal_conductivity": {"method": "Calculated by the harmonic theory of Allen and Feldman, in r²SCAN+rVV10 without spin, by our plane-wave PAW DFT code. That relaxed the cell's atoms again at its volume, to 0.003 eV/Å, and found its force constants by perturbation theory, at 300 eV and Γ. They were interpolated to 4×4×4 wavevectors. The long-ranged forces of the Born charges are left out in this cell, where the filled and empty levels at that k-point, which may be a defect's, lie within 0.5 eV, and the levels there are smeared by 0.05 eV. A mode's diffusivity sums its couplings to the others by the heat flux, and we gave that sum's delta function a Gaussian's standard deviation of 0.34 meV, which is four spacings of the lower half of the modes. The modes have Bose–Einstein statistics, and the structure is frozen at every temperature. Anharmonicity, the long free paths of sound waves, any electrons' heat and a film's interfaces are left out.", "known_error": "It usually reads low, and it failed its check on changes. For about 35 chalcogenide glasses and films at room temperature, it gave a median of about 0.75 of the measured value, and 0.6 to 1.15 for eight in ten. Most bulk selenides read about 0.7, as did Ge₂Sb₂Te₅, the best-measured film, while one laboratory's films and two Te-rich glasses mostly read high. It followed the changes among bulk Ge–Ga–Se glasses, but among like tellurides it did worse than assuming none. Other temperatures are unchecked, and many such glasses soften or crystallise below 600 K.", "at_300_k_w_per_m_k": 0.149, "along_x_y_and_z_at_300_k_w_per_m_k": [0.132, 0.187, 0.128], "by_temperature_w_per_m_k": {"100 K": 0.137, "150 K": 0.144, "200 K": 0.147, "250 K": 0.148, "300 K": 0.149, "400 K": 0.15, "500 K": 0.15, "600 K": 0.15}}, "notes_on_the_results": {"remarks": ["1 of the 6 melts ended with crystallites or stacked layers, and is left out."]}, "run_times": ["r²SCAN+rVV10 relaxation, perturbation theory and Allen–Feldman sums in our DFT code (96 atoms): 894 s on 16 vCPUs (AMD EPYC)."]}